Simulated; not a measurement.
{"formula": "HfTi2Zn", "space_group": "P4/mmm", "property": "optical response and colour of a metal", "method": {"name": "r²SCAN", "program": "dft", "known_error": "In our tests on 21 metals, its reflectance near 633 nm missed the measured one by 4 percentage points in the median, but by 19 to 28 in copper, TiN and AuAl₂, and in an earlier test by 38 in VN."}, "notes": ["The spectrum is that of independent particles, without local fields or spin–orbit coupling. The free electrons' damping isn't calculated, but taken as 0.1 eV. The transitions between bands are smeared by 0.1 eV, and their lifetimes, which would smooth peaks and dips, are left out.", "A reflectance is a flat surface's at normal incidence, and the colour is that of its mirror reflection in daylight. They and ε are means over polarisations. The film is free-standing and has that mean ε, and the sunlight is AM1.5G. The sphere is far smaller than the wavelength, and a value for a range is a mean over photon energy. The dip is the lowest clear local minimum from 390 to 750 nm, and its place is only rough.", "These are the figures of the magnetic order that is given, and can change much with that order. The plasma energy and colour can be far off if the moments are false.", "The lowest plasmon is taken as the first energy at which ε₁ rises through zero with an ε₂ under 2, or under 5 if that zero is sharp. The strongest peak of energy loss can lie far higher.", "The remaining notes are on the crystal's structure and ground state.", "r²SCAN can give a metal moments that are too large, or that the real one lacks, and can choose the wrong order."], "values": {"unscreened_plasma_energy_of_free_electrons_eV": 2.56, "least_unscreened_plasma_energy_over_polarisations_eV": 2.25, "polarisation_of_plasmon_and_onset": "along c", "lowest_plasmon_eV": 6.65, "interband_onset_eV": null, "reflectance_percent": {"450 nm": 49, "550 nm": 57, "633 nm": 60, "650 nm": 61}, "permittivity_at_633_nm": {"ε1": -4.3, "ε2": 24}, "dip_in_reflectance": {"wavelength_nm": 440, "reflectance_percent": 49}, "interband_ε2": {"0.5 eV": 76, "0.75 eV": 44, "1 eV": 44, "1.25 eV": 35, "1.5 eV": 31, "2 eV": 23, "3 eV": 16, "5 eV": 6.8}, "plasmonic_quality_−ε1/ε2_at_633_nm": 0.18, "colour_CIELAB": {"L*": 80, "a*": 0, "b*": 6, "C*": 6}, "sunlight_absorbed_by_an_opaque_piece_percent": 40, "daylight_through_a_10_nm_film_percent": 22, "width_of_hyperbolic_range_eV": 0.0, "absorption_of_a_small_sphere_in_water_um2_per_um3": {"400 to 700 nm": 15, "700 to 1350 nm": 4.3}, "mean_interband_ε2_from_800_to_2500_nm": 43}, "structure": {"cell": {"a": 4.105, "c": 4.154}, "sites": [["Hf", "1a", 0, 0, 0], ["Ti", "2e", 0, 0.5, 0.5], ["Zn", "1c", 0.5, 0.5, 0]], "relaxed_in": "r²SCAN", "starting_structure": "a calculated one from the Alexandria database"}, "ground_state": {"method": "r²SCAN", "program": "dft", "energy_above_hull_meV_per_atom": 56, "magnetic_order": "antiferromagnetic"}, "notes_on_the_results": {"notes": ["The free electrons' plasma energy is 2.56 eV (2.2 across c and 3.1 along c). The plasmon is given for light polarised along c, where the crystal conducts best. That polarisation's ε₁ first rises through zero at 1.15 eV, but with an ε₂ of 32 that is too damped to count as a plasmon. The lowest zero that is sharp, or has little loss, is the plasmon at 6.65 eV. By axis, the lowest plasmons are: none under 8 eV (a zero at 0.46 eV is too damped) across c and 6.65 eV (a zero at 1.15 eV is too damped) along c.", "Up to 8 eV, the mean ε₂ of the transitions between bands has a local peak of 7.2 at 7.5 eV. For light polarised along c, the ε₂ of the transitions between bands is already over 1 at 0.3 eV, the lowest energy that is looked at, so no onset is given. A clear window, in which it stays under 1 just above the plasmon, is looked for only where the plasmon lies under 5 eV.", "Between 0.5 and 5 eV, a small sphere of it in water absorbs with its most prominent peak at 4.92 eV, where its cross-section for each volume is 79 μm² per μm³ and ε is −2.4 + 5.5i for the polarisation that absorbs most. The sphere's plasmon needs ε₁ near −3.5 and a small ε₂.", "From 6.66 eV to 7.47 eV, ε₁ is negative for one polarisation and positive for another, and that is the widest of several such stretches. But to count as hyperbolic it has to be larger in size than ε₂ in both, and no such range is 0.05 eV wide. Within that stretch it comes nearest at 6.88 eV, where ε is −1.3 + 5.5i across c and 1.1 + 3.9i along c."]}, "run_times": {"this_property": ["r²SCAN single point with independent-particle optics (8 atoms, 1,568 k-points, 784-point k-mesh for the optics, 135 bands, k·p interpolation between the k-points, spin-polarised): 1.9 min on 16 vCPUs (Intel Xeon)."]}}